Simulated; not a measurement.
{"formula": "Pu2SeF4", "space_group": "R-3m", "property": "altermagnetism and spin splitting", "method": {"name": "r²SCAN+U (U = 1 eV on Pu)", "program": "dft", "known_error": "Its classing of a given order agreed with a second analysis for all 137 antiferromagnets in our tests, so it is as sure as the calculated order and structure."}, "notes": ["The values leave out spin–orbit coupling.", "The remaining notes are on the crystal's structure and ground state.", "The moments on plutonium are the spins alone, without the orbital moment, which opposes the spin and is usually as large or larger. The real moments on plutonium, and their order, may be quite different, or they may vanish. With five 5f electrons plutonium's real moment is about 1 μB at most, and with six it is zero, so a larger spin here doesn't mean a larger real moment.", "With spin–orbit coupling a gap in r²SCAN+U is usually too narrow, so it needn't be nearer the real one than the gap without.", "r²SCAN+U can choose the wrong magnetic order, or give one to a crystal that really has none."], "structure": {"cell": {"a": 4.124, "c": 22.785}, "sites": [["Pu", "6c", 0, 0, 0.2432], ["Se", "3a", 0, 0, 0], ["F", "6c", 0, 0, 0.1392], ["F", "6c", 0, 0, 0.4324]], "relaxed_in": "r²SCAN+U (U = 1 eV on Pu)", "starting_structure": "a calculated one from the Alexandria database"}, "values": {"is_altermagnet": false, "largest_spin_moment_within_a_sphere_μB": 4.47}, "ground_state": {"method": "r²SCAN+U", "program": "dft", "energy_above_hull_meV_per_atom": 0, "magnetic_order": "antiferromagnetic"}, "notes_on_the_results": {"notes": ["In the calculated order, spins are parallel out to 4.22 Å, and opposed in all of the Pu–Pu pairs at 4.75 Å and in none at 5.90 Å. The real crystal's pattern can be another.", "It isn't an altermagnet, since a translation takes one spin's atoms to the other's, which makes the two spins' bands the same at every k-point. None of the orders that were searched is one."]}}